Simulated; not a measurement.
{"formula": "KFe2S2", "space_group": "I4/mmm", "property": "relaxed structure and formation energy", "method": {"name": "r²SCAN", "program": "dft", "known_error": "On compounds other than oxides and halides in our tests, it missed measured formation enthalpies by 0.06 eV per atom and volumes by 1.6% on average. Its competing phases and elements may have used any of our builds. Put on one zero, their energies agreed within 0.13 meV per atom in nine of ten, but about one magnetic run in fifty ended in another state."}, "notes": ["A learned potential took the relaxation's first steps, and DFT finished it. No distortion of lower symmetry was looked for, except any that an order of spins or orbitals brings, so the crystal may be unstable against one.", "The hull is built from a list of measured and predicted phases of these elements, in the same method. Most of those were relaxed by a learned potential and then loosely by DFT, which in a few left the potential's cell as it was.", "In our tests the cohesive energies of 22 transition metals missed by 0.4 eV per atom on average, and a compound carries its elements' errors in proportion.", "The formation energy is relative to bcc K, ferromagnetic bcc Fe and orthorhombic S₈.", "Our list of phases has no other structure of this formula, so none was compared.", "Its gap is called direct or indirect in the zone of the magnetic cell, which is 4 times as large as the crystal's primitive cell and folds its bands.", "In square sheets of Fe in tetrahedra, r²SCAN gives moments that are too large, and often a gap. Real crystals with such sheets are mostly metals, with smaller moments or, as in FeSe and LiFeAs, no magnetic order.", "r²SCAN can choose the wrong magnetic order, or give one to a crystal that really has none.", "r²SCAN puts the magnetic metals Cr, Fe and Co too low in energy beside many of their compounds, so this crystal's energy above the hull may be too high."], "caution": "Some of these results are doubtful; see the notes after them.", "structure": {"cell": {"a": 3.773, "c": 13.571}, "sites": [["K", "2a", 0, 0, 0], ["Fe", "4d", 0, 0.5, 0.25], ["S", "4e", 0, 0, 0.3551]], "relaxed_in": "r²SCAN", "before_relaxation": {"source": "a calculated one from the Materials Project", "space_group": "I4/mmm", "cell": {"a": 3.647, "c": 12.65}, "sites": [["K", "2a", 0, 0, 0], ["Fe", "4d", 0, 0.5, 0.25], ["S", "4e", 0, 0, 0.3423]]}}, "values": {"formation_energy_eV_per_atom": -0.822, "energy_above_hull_meV_per_atom": 30, "cohesive_energy_eV_per_atom": 4.04, "band_gap_eV": 0.2, "gap_is_direct": false, "least_direct_gap_eV": 0.28, "density_g_per_cm3": 3.7, "volume_Å3_per_atom": 19.31, "magnetic_order": "antiferromagnetic", "kind_of_order_is_decided_in_this_method": false, "net_moment_μB_per_formula_unit": 0.0, "dimensions_of_bonding": 3, "is_polar": false, "nearest_neighbours_Å": {"Fe–S": 2.37, "K–S": 3.31}, "neighbours": {"K": "8 S at 3.31 Å [KS₈ cube]", "Fe": "4 S at 2.37 Å and 4 Fe at 2.67 Å [FeS₄ tetrahedron]", "S": "4 Fe at 2.37 Å and 4 K at 3.31 Å"}, "shortest_distances_of_other_pairs_Å": {"K–K": 3.77, "K–Fe": 3.88}, "lowest_mixture_of_other_formulas": [{"formula": "K2Fe3S4", "space_group": "P2/c", "share_of_atoms": 0.9, "formation_energy_eV_per_atom": -0.947, "structure_is_by_analogy": true}, {"formula": "Fe", "share_of_atoms": 0.1}], "energy_above_that_mixture_meV_per_atom": 30}, "notes_on_the_results": {"notes": ["Through its 4 S, Fe shares edges with 4 Fe, and corners with 4 Fe (Fe–S–Fe 106°). That count leaves out K.", "The magnetic order is undecided, since the states that were compared may fill their orbitals differently.", "In its magnetic order, a distortion shifts atoms by up to 0.10 Å, which is averaged out in the structure that is given."]}, "run_times": {"relaxation_and_ground_state": ["The learned potential PET-OMat, first guess at the structure, which DFT may not use (5 atoms): 9 s on 4 vCPUs (AMD EPYC).", "r²SCAN single point, 13 runs: from 7 s (5 atoms, 512 k-points, light settings) to 24 s (5 atoms, 1,125 k-points, spin-polarised) on 4 vCPUs (Intel Xeon), summing to 3.3 min.", "r²SCAN single point, 8 runs (spin-polarised): from 6 s (10 atoms, 288 k-points, light settings) to 24 s (10 atoms, 540 k-points) on 16 vCPUs (Intel Xeon), summing to 2.0 min.", "r²SCAN relaxation, 6 runs (5 atoms): from 7 s (400 k-points, 2 steps) to 37 s (512 k-points, spin-polarised, 7 steps) on 4 vCPUs (Intel Xeon), summing to 1.9 min.", "r²SCAN relaxation, 3 runs (20 atoms, spin-polarised): from 13 s (72 k-points, 6 steps) to 56 s (240 k-points, 2 steps) on 16 vCPUs (Intel Xeon), summing to 1.7 min.", "r²SCAN single point, 2 runs (10 atoms, 256 k-points, spin-polarised, light settings): 31 to 40 s each on 4 vCPUs (Intel Xeon).", "r²SCAN single point (10 atoms, 504 k-points, spin-polarised): 19 s on 16 vCPUs (Intel Xeon).", "r²SCAN relaxation, 2 runs (10 atoms, 200 k-points, spin-polarised): 63 s (6 steps) and 76 s (7 steps) on 16 vCPUs (Intel Xeon).", "r²SCAN single point with band energies, 3 runs (20 atoms, 120 k-points, spin-polarised): from 22 s (bands at 10 k-points) to 81 s (bands at 37 k-points) on 16 vCPUs (Intel Xeon), summing to 2.5 min.", "Together these used 2.8 vCPU-hours."]}}